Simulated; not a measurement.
{"formula": "C2H8CdN4O8Re2S2", "space_group": "P-1", "property": "band gap", "method": {"name": "HSE06, without phonons or spin–orbit coupling, but for the values that name the coupling", "program": "dft"}, "notes": ["The change that spin–orbit coupling makes to the gap is from HSE06 made self-consistent with it.", "Coordinates of k are in the reciprocal axes of the conventional cell."], "structure": {"cell": {"a": 8.749, "b": 8.968, "c": 9.899, "alpha": 77.15, "beta": 67.94, "gamma": 66.39}, "sites": [["Cd", "2i", 0.0933, 0.2898, 0.4202], ["Re", "2i", 0.0151, 0.9693, 0.7506], ["Re", "2i", 0.2111, 0.5788, 0.0568], ["C", "2i", 0.3742, 0.4653, 0.4132], ["C", "2i", 0.4999, 0.0089, 0.7822], ["O", "2i", -0.007, 0.2715, 0.9055], ["O", "2i", 0.0165, 0.8413, 0.3509], ["O", "2i", 0.0713, 0.8179, 0.6386], ["O", "2i", 0.1865, 0.9179, 0.8165], ["O", "2i", 0.1747, 0.0263, 0.1078], ["O", "2i", 0.2013, 0.411, 0.1876], ["O", "2i", 0.2717, 0.5205, 0.8834], ["O", "2i", 0.3601, 0.6531, 0.0649], ["N", "2i", 0.3672, 0.1508, 0.8111], ["N", "2i", 0.3871, 0.6112, 0.3684], ["N", "2i", 0.4989, 0.6645, 0.6497], ["N", "2i", 0.4888, 0.1108, 0.1132], ["H", "2i", 0.263, 0.1536, 0.9033], ["H", "2i", 0.2884, 0.7122, 0.4123], ["H", "2i", 0.3374, 0.2298, 0.7264], ["H", "2i", 0.3905, 0.6525, 0.7316], ["H", "2i", 0.3893, 0.2196, 0.1332], ["H", "2i", 0.4073, 0.8973, 0.9801], ["H", "2i", 0.4839, 0.6251, 0.2752], ["H", "2i", 0.5051, 0.7772, 0.6128], ["S", "2i", 0.1953, 0.4385, 0.5583], ["S", "2i", 0.3466, 0.0088, 0.3907]], "relaxed_in": "r²SCAN+rVV10", "starting_structure": "a measured one from the Crystallography Open Database"}, "values": {"band_gap_eV": 4.03, "gap_type": "direct", "valence_top_at": "zone-boundary point k = (0, 0.5, 0)", "conduction_bottom_at": "zone-boundary point k = (0, 0.5, 0)", "least_direct_gap_eV": 4.03, "band_gap_with_spin_orbit_eV": 4.0, "least_direct_gap_with_spin_orbit_eV": 4.0}, "ground_state": {"method": "r²SCAN+rVV10", "program": "dft", "energy_above_hull_meV_per_atom": 100, "band_gap_eV": 3.24, "band_gap_with_spin_orbit_eV": 3.2, "magnetic_order": "none"}, "notes_on_the_results": {"notes": ["The valence bands are as high at the zone-boundary point k = (0.5, 0, 0), to within 0.01 eV."], "on_the_method": {"known_error": "In our tests on 35 oxides of early transition metals to which it gave over 4 eV, HSE06's gap was always wider than the measured one, mostly an edge of absorption, by 1.0 eV on average."}}, "run_times": {"this_property": ["HSE06 single point with band energies (54 atoms, 12 k-points, bands at 7 k-points): 45 s on 32 vCPUs (AMD EPYC).", "HSE06 single point (54 atoms, 8 k-points): 24 s on 32 vCPUs (AMD EPYC).", "HSE06+SOC single point (54 atoms, 8 k-points): 92 s on 32 vCPUs (AMD EPYC).", "Together these used 86 vCPU-minutes."]}}